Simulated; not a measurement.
{"formula": "PbSiO3", "space_group": "P2/c", "property": "relaxed structure and ground state", "method": {"name": "revPBE", "program": "dft", "in_general": "The crystal is relaxed with density functional theory in a plane-wave PAW code, using revPBE, a GGA functional, with spin. DFT starts from a learned potential's guess (PET-MAD or PET-OMat) where that lies near the starting structure, and from the starting structure too where the guess goes far. A few collinear magnetic orders are tried wherever a moment survives, and the relaxation keeps the starting symmetry unless such an order lowers it. All this is at 0 K, for perfectly ordered crystals, without zero-point energy, spin–orbit coupling, a Hubbard U or long-range dispersion forces.", "caveats": ["Spin–orbit coupling, which is left out, may narrow this gap. In our tests on 186 insulators with lead, pooled over methods from PBE and r²SCAN to hybrids and G₀W₀, it took 0.3 eV off the gap in the median, and up to 1.4."]}, "values": {"volume_Å3_per_atom": 16.47, "density_g_per_cm3": 5.71, "formation_energy_eV_per_atom": -2.038, "band_gap_eV": 3.32, "least_direct_gap_eV": 3.35, "magnetic_order": "none"}, "structure": {"cell": {"a": 11.618, "b": 7.291, "c": 13.421, "beta": 119.65}, "sites": [["Pb", "4g", 0.1357, 0.4591, 0.184], ["Pb", "4g", 0.2054, 0.1812, 0.8957], ["Pb", "4g", 0.4237, 0.1259, 0.3372], ["Si", "4g", 0.1383, 0.0921, 0.6018], ["Si", "4g", 0.2464, 0.3233, 0.46], ["Si", "4g", 0.4667, 0.3593, 0.8461], ["O", "2a", 0, 0, 0], ["O", "2f", 0.5, 0.7367, 0.25], ["O", "4g", 0.1074, 0.2086, 0.6923], ["O", "4g", 0.147, 0.4725, 0.3637], ["O", "4g", 0.1769, 0.2579, 0.5367], ["O", "4g", 0.2473, 0.0702, 0.1574], ["O", "4g", 0.2692, 0.1448, 0.3975], ["O", "4g", 0.367, 0.4655, 0.2913], ["O", "4g", 0.3875, 0.4292, 0.5468], ["O", "4g", 0.4061, 0.1976, 0.8926]], "relaxed_in": "revPBE", "starting_structure": "a measured one from the Crystallography Open Database", "before_relaxation": {"space_group": "P2/c", "cell": {"a": 11.23, "b": 7.08, "c": 12.951, "beta": 119.57}, "sites": [["Pb", "4g", 0.1292, 0.4333, 0.1739], ["Pb", "4g", 0.199, 0.1959, 0.9001], ["Pb", "4g", 0.4373, 0.1143, 0.3469], ["Si", "4g", 0.1378, 0.093, 0.6086], ["Si", "4g", 0.2494, 0.3176, 0.4616], ["Si", "4g", 0.4641, 0.3746, 0.8461], ["O", "2a", 0, 0, 0], ["O", "2f", 0.5, 0.7249, 0.25], ["O", "4g", 0.1005, 0.2065, 0.6964], ["O", "4g", 0.1399, 0.4503, 0.3538], ["O", "4g", 0.1842, 0.2542, 0.5424], ["O", "4g", 0.2501, 0.0735, 0.171], ["O", "4g", 0.289, 0.1272, 0.4159], ["O", "4g", 0.3626, 0.4442, 0.2868], ["O", "4g", 0.3838, 0.4403, 0.5419], ["O", "4g", 0.3999, 0.2125, 0.8929]]}}, "measured": ["Measured at an unlisted temperature: a = 11.230 Å, b = 7.080 Å, c = 12.951 Å and β = 119.57° (Boucher and Peacor, Zeitschrift für Kristallographie 126, 98, 1968; COD 9008141). The relaxed volume is 10.3% larger. In the measured cell, the relaxed fractional coordinates put every atom within 0.27 Å of its measured place."], "notes_on_the_results": {"notes": ["Relaxed PbSiO₃: space group P2/c, 60 atoms in the primitive cell, 16.47 Å³ per atom, 5.71 g/cm³", "Neighbours: Pb1 has 3 O (1 at 2.34, 1 at 2.35 and 1 at 2.45 Å) [PbO₃ trigonal pyramid]. Pb2 has 4 O at 2.36 to 2.59 Å [PbO₄, all to one side, with angles of 76 to 170°]. Pb3 has 4 O at 2.30 to 2.56 Å [PbO₄, all to one side, with angles of 76 to 159°]. Si1, Si2 and Si3 have 4 O at 1.62 to 1.68 Å [SiO₄ tetrahedron, angles 103 to 116°]. O1 has 2 Si at 1.65 Å (180° apart). O2, O5 and O9 have 2 Si at 1.66 to 1.68 Å (131 to 150° apart). O3, O4, O7, O8 and O10 have 1 Si at 1.63 to 1.66 Å and 2 Pb at 2.31 to 2.59 Å. O6 has 1 Si at 1.62 Å and 1 Pb at 2.30 Å (Si–O–Pb 134°). The shortest Si–Si distance is 3.04 Å, Pb–Si 3.41 Å and Pb–Pb 3.57 Å.", "Formation energy: −2.038 eV per atom, from fcc Pb (space group Fm-3m), Si (space group Fd-3m) and O₂ molecules.", "Magnetism: no moments survive from a start with parallel spins.", "Band gap (revPBE): 3.32 eV, indirect, from a point near k = (0, 0.5, 0.33) to the zone-boundary point k = (0, 0.5, 0). At their nearest, the two edges' k-points lie 0.18 Å⁻¹ apart. The least direct gap is 3.35 eV, at the zone-boundary point k = (0, 0.5, 0). Spin–orbit coupling, which is left out, may narrow this gap. In our tests on 186 insulators with lead, pooled over methods from PBE and r²SCAN to hybrids and G₀W₀, it took 0.3 eV off the gap in the median, and up to 1.4. Here k is in the reciprocal axes of the conventional cell."]}, "run_times": {"this_calculation": ["The learned potential PET-MAD, first guess at the structure, which DFT may not use (60 atoms): 14 s on 4 vCPUs (Intel Xeon).", "revPBE single point, 2 runs (60 atoms): 17 s (48 k-points) and 34 s (12 k-points, spin-polarised) on 16 vCPUs.", "revPBE relaxation (60 atoms, 12 k-points, 8 steps): 19 s on 16 vCPUs (AMD EPYC).", "revPBE single point with band energies, 3 runs (60 atoms, 12 k-points): from 25 s (bands at 11 k-points) to 2.4 min (bands at 48 k-points) on 16 vCPUs, summing to 3.9 min.", "Together these used 81 vCPU-minutes."]}}